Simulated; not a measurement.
{"formula": "Ga2S3", "space_group": "Cc", "property": "a calculation that gave no result", "of": {"calculation": "a search for hops in a learned potential", "settings": {"ion": "S", "by": "interstitial"}}, "method": {"name": "a search for hops in a learned potential, for the crystal as relaxed in r²SCAN", "program": "UPET 0.3.1, and the DFT code"}, "notes": ["The remaining notes are on the crystal's structure and ground state.", "The gap in r²SCAN is typically 20 to 30% too narrow, by our tests."], "structure": {"cell": {"a": 11.254, "b": 6.458, "c": 7.059, "beta": 121.07}, "sites": [["Ga", "4a", 0, 0.0664, 0], ["Ga", "4a", 0.1591, 0.4023, 0.4903], ["S", "4a", 0.0303, 0.4128, 0.1076], ["S", "4a", 0.2021, 0.0893, 0.6343], ["S", "4a", 0.3631, 0.413, 0.117]], "relaxed_in": "r²SCAN", "starting_structure": "a measured one from the Crystallography Open Database"}, "ground_state": {"method": "r²SCAN", "program": "dft", "energy_above_hull_meV_per_atom": 0, "magnetic_order": "none"}, "notes_on_the_results": {"notes": ["No barrier is given for interstitial S, since the search in the learned potential failed to reach the saddle of a hop that may decide the barrier, and a second search, in PET-OMat, gave no sound path either. So DFT had no sound path to calculate. The search ran in the learned potential PET-MAD, in a supercell of 60 atoms that repeats every 11.3 Å, with the crystal's lattice held. The interstitial and its saddles were then relaxed again in a cell of 300 atoms (19.4 Å), whose energies are given. The potential has no notion of charge. The interstitial can rest in several forms. Form A is a pair of S atoms 2.06 Å apart that share one S2 site. Form B, which is 0.08 eV higher, is a pair of S atoms 2.06 Å apart that share one S2 site. Form C, which is 0.20 eV higher, is a pair of S atoms 2.03 Å apart that share one S1 site. Form D, which is 0.29 eV higher, is a pair of S atoms 2.04 Å apart that share one S3 site. Energies are counted from the interstitial's lowest form. The interstitial's lowest hops are one from form A to form B, in which 3 atoms move together, by 1.88, 1.05 and 0.92 Å, with its saddle at 0.39 eV; one from form A to form A, in which 3 atoms move together, by 1.91, 1.05 and 1.02 Å, at 0.42 eV; one from form A to form B, in which the interstitial only turns in place, 2 atoms moving by 1.21 and 1.20 Å, at 0.42 eV; one from form C to form D, in which 3 atoms move together, by 2.84, 1.06 and 0.98 Å, at 0.79 eV; one from form A to form D, in which 3 atoms move together, by 3.11, 1.06 and 1.05 Å, at 0.80 eV. Of 34 candidate hops, 14 were followed to a saddle. As the potential relaxes them, without DFT, the hops that it followed to a saddle cross the crystal along c at 0.42 eV, which is at best an upper limit. That figure doesn't count as a value. Halfway along, and roughly relaxed by the potential in the smaller cell, 4 hops whose saddles weren't reached lie at 0.11 eV, 0.23 eV, 0.24 eV and 0.27 eV. The search broke down there, so that is no result. Their bands had their highest images at 19.07 eV, 5.62 eV, 3.75 eV and 11.79 eV when given up, which is no result either. The search was then repeated with PET-OMat as the potential. As the potential relaxes them, without DFT, the hops that it followed to a saddle cross the crystal along c at 0.37 eV. That figure doesn't count as a value. Every barrier, place, length and energy here, but the perfect crystal's, comes from structures that the learned potential relaxed and DFT didn't. Fixed settings of the search for hops, unless a run says otherwise: BFGS relaxes the defect's forms to 0.015 eV/Å or for 150 steps, whichever comes first. A band starts with 5 to 9 images between its ends, and has springs of 1 eV/Å² and the improved tangent. FIRE moves it to 0.3 eV/Å or for 25 steps, and then, with its top image climbing and looser limits for the others, to 0.04 eV/Å or for 80 steps. A band that passes a resting place is split there. A top image that hasn't settled is then moved on its own, by BFGS. A hop is given up if its ends relax to other places, if over 0.12 eV/Å is left on its top image, or if an atom jumps over 2.2 Å between images. In a larger cell BFGS relaxes each form and saddle to 0.01 eV/Å or for 110 steps, with a saddle kept from moving along its band. Any band still running 120 minutes into the search is stopped, and so is any relaxation at 180 minutes. Within one search, any second potential only recalculates the energies, with no atom moved, and its figures aren't given here.", "In hindsight, the atoms don't move in step in the hops whose moves are 1.88, 1.05 and 0.92 Å; and 1.91, 1.05 and 1.02 Å; and 2.84, 1.06 and 0.98 Å, though they're said to move together. At the top of each path, at least one of them has under a third of the fastest one's pace, for the length of its move."]}, "run_times": {"this_calculation": ["The learned potential PET-MAD, relaxations and nudged elastic bands for an interstitial's hops (61 atoms, at least 14 paths, minima and saddles relaxed again with 301 atoms): 76 min on 16 vCPUs (Intel Xeon).", "The learned potential PET-OMat, relaxations and nudged elastic bands for an interstitial's hops (61 atoms, at least 12 paths, minima and saddles relaxed again with 301 atoms): 30 min on 16 vCPUs (AMD EPYC).", "Together these used 28 vCPU-hours."]}}